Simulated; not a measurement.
{"formula": "WO2", "space_group": "P2_1/c", "property": "relaxed structure and ground state", "method": {"name": "r²SCAN+U (U = 3 eV on W)", "program": "dft", "spin_orbit_shift_from": {"band gap": "r²SCAN+U+SOC"}, "in_general": "The crystal is relaxed with density functional theory in a plane-wave PAW code, using r²SCAN+U, with spin. That is r²SCAN, a meta-GGA functional, with Dudarev's U of 1.4 eV on Ti, 1 eV on V, 1 eV on Cr, 1.7 eV on Mn, 2.5 eV on Fe, 2.3 eV on Co, 2.4 eV on Ni, 2.7 eV on Mo and 3 eV on W. DFT starts from a learned potential's guess (PET-MAD or PET-OMat) where that lies near the starting structure, and from the starting structure too where the guess goes far. A few collinear magnetic orders are tried wherever a moment survives, and the relaxation keeps the starting symmetry unless such an order, or an order of the orbitals, lowers it. All this is at 0 K, for perfectly ordered crystals, without zero-point energy, spin–orbit coupling or long-range dispersion forces. Each U acts on the metal's d orbitals, made orthogonal to its neighbours' orbitals. Shinagawa et al. fitted the values to oxides' enthalpies and cathodes' voltages (2026, arXiv:2611.35542), and we refitted V's and Fe's to measured enthalpies, since theirs act on other orbitals and are too strong on these. With a U the d electrons can settle in several states. So where a magnetic ion's electrons have a choice of orbitals, or a magnet has little or no gap, the DFT code searches for the lowest state within the cell. Where its orbitals have less symmetry than the crystal, the atoms are free to follow. Bonding puts some charge into orbitals that are formally empty, most often under 0.4 of an electron for each orbital and spin, but up to about 0.75 in those that point at the anions around trivalent or tetravalent Mn or Ni. So a d shell's printed occupations add up to more than its ion's count, by about 0.3 for a divalent ion in an oxide, 1 for a trivalent one, 2 for a tetravalent one, and 2 to 4.5 where it is formally empty.", "caveats": ["The formation energy isn't corrected for the coupling, since this method fits the reference for elemental W to measurements.", "The reference energies of O₂, F₂, Cl₂ and each metal with a U, and most values of U, were fitted to measured formation enthalpies, which may have included this crystal's."]}, "notes": ["The formation energy isn't corrected for the coupling, since this method fits the reference for elemental W to measurements."], "caution": "Some of these results are doubtful; see the notes after them.", "values": {"volume_Å3_per_atom": 11.42, "density_g_per_cm3": 10.46, "formation_energy_eV_per_atom": -1.978, "band_gap_eV": 0.79, "least_direct_gap_eV": 1.04, "band_gap_with_spin_orbit_eV": 0.76, "magnetic_order": "antiferromagnetic", "net_spin_moment_μB_per_formula_unit": 0.0, "largest_atomic_spin_moment_μB": 0.7}, "structure": {"cell": {"a": 5.622, "b": 4.896, "c": 5.686, "beta": 118.9}, "sites": [["W", "4e", 0.236, 0.0082, 0.2211], ["O", "4e", 0.1076, 0.7167, 0.3765], ["O", "4e", 0.3938, 0.1987, 0.5923]], "relaxed_in": "r²SCAN+U (U = 3 eV on W)", "starting_structure": "a guess that was made from an entry of the Crystallography Open Database, and that a learned potential may have relaxed", "before_relaxation": {"space_group": "P2_1/c", "cell": {"a": 5.564, "b": 4.899, "c": 5.664, "beta": 120.44}, "sites": [["W", "4e", 0.2309, 0.0088, 0.2162], ["O", "4e", 0.1138, 0.7212, 0.3793], ["O", "4e", 0.3901, 0.1981, 0.5916]]}}, "notes_on_the_results": {"notes": ["Relaxed WO₂: space group P2_1/c, 12 atoms in the primitive cell, 11.42 Å³ per atom, 10.46 g/cm³", "Neighbours: W has 6 O at 1.99 to 2.09 Å and 1 W at 2.63 Å [WO₆ octahedron, angles 83 to 99°]. O1 has 3 W (1 at 1.99, 1 at 2.01 and 1 at 2.05 Å). O2 has 3 W (1 at 2.00, 1 at 2.07 and 1 at 2.09 Å).", "Formation energy: −1.978 eV per atom, from W's fitted energy and O₂'s fitted energy.", "Magnetism: undecided, since a lower state was reached whose orders weren't searched. The results here are for the lowest of those that were, which is antiferromagnetic, with no net moment. Spins are opposed in all of the W–W pairs at 2.63 Å and in none at 3.13 Å. The spins form (100) layers 2.3 to 2.6 Å apart, two up and two down. The pairs that O bridges at over 140° are W–O–W at 3.80 Å (141°), all parallel. The moments within atomic spheres, whose radii are about 0.4 of each atom's shortest bond and so grow with it, are W ±0.70 μB.", "This is the lowest state, but for one that is told of below, found from 25 collinear starts. On one structure close to the final one, rougher runs with fewer k-points give the states these energies in meV per W, by the share of W–W pairs that are opposed: this order (all at 2.63 Å, none at 3.13 Å, none at 3.70 Å, half at 3.74 Å and none at 3.80 Å), −179; all at 2.63 Å, all at 3.13 Å, all at 3.70 Å, none at 3.74 Å and all at 3.80 Å, −165; all at 2.63 Å, all at 3.13 Å, none at 3.70 Å, all at 3.74 Å and none at 3.80 Å, −162; all at 2.63 Å, all at 3.13 Å, half at 3.70 Å, half at 3.74 Å and half at 3.80 Å, −162; parallel (0.5 μB on W), 0. With each relaxed and with the full k-points, this state lies 225 meV per W below the state without moments. The list leaves out further states, from +11.5 up.", "Relaxed from the opposed order's symmetrised structure, with the net moment held at 8 μB in the primitive cell, the crystal reaches a state with parallel spins that lies 29 meV per W below this one. The orders weren't searched there, so none is settled, and no difference between them is counted.", "Occupations of the d shells' natural orbitals, out of 1 for each spin, with U = 3 eV on W: W, majority 0.91, 0.81, 0.34, 0.32, 0.28 and minority 0.35, 0.31, 0.29, 0.20, 0.16.", "These electrons may settle in several states, and this is the lowest that a search found in this cell.", "Band gap (r²SCAN+U): 0.79 eV, indirect. The least direct gap is 1.04 eV. That is in the zone of the magnetic cell, which is twice as large as the crystal's primitive cell and folds its bands.", "Band gap in r²SCAN+U, with spin–orbit coupling: 0.76 eV, against 0.79 eV without it.", "Spin moments in μB with the coupling (and without it, on the same k-mesh), given without their signs, and started from the ground state's own along c: W 0.68 (0.70). Orbital moments aren't counted."]}, "run_times": {"this_calculation": ["The learned potential PET-MAD, first guess at the structure, which DFT may not use (12 atoms): 10 s on 4 vCPUs (Intel Xeon).", "r²SCAN+U single point, 24 runs: from 4 s (12 atoms, 120 k-points, light settings) to 14 s (12 atoms, 64 k-points, spin-polarised) on 4 vCPUs (AMD EPYC), summing to 3.7 min.", "r²SCAN+U single point, 21 runs: from 5 s (24 atoms, 72 k-points, spin-polarised, light settings) to 40 s (24 atoms, 175 k-points, spin-polarised) on 16 vCPUs, summing to 4.6 min.", "r²SCAN+U relaxation, 9 runs: from 8 s (12 atoms, 288 k-points, 7 steps) to 48 s (24 atoms, 75 k-points, spin-polarised, 10 steps) on 16 vCPUs, summing to 3.6 min.", "r²SCAN+U single point (12 atoms, 120 k-points, spin-polarised, light settings): 34 s on 16 vCPUs (Intel Xeon).", "r²SCAN+U search for the lowest filling of the orbitals, 3 runs (spin-polarised, light settings): from 40 s (12 atoms, 3×3×3 k-mesh) to 62 s (24 atoms, 12 k-points) on 4 vCPUs (AMD EPYC), summing to 2.7 min.", "r²SCAN+U single point with band energies, 3 runs (24 atoms, 144 k-points, spin-polarised): from 19 s (bands at 40 k-points) to 23 s (bands at 43 k-points) on 16 vCPUs (AMD EPYC), summing to 65 s.", "r²SCAN+U+SOC single point with band energies (24 atoms, 48 k-points, bands at 15 k-points): 1.9 min on 16 vCPUs (AMD EPYC).", "Together these used 3.6 vCPU-hours."]}}